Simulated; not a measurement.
{"formula": "Tl4Ce3PuSe8", "space_group": "R-3m", "property": "band gap", "method": {"name": "HSE06, without phonons or spin–orbit coupling", "program": "dft", "known_error": "We have no test on such magnets, and in our tests on four magnetic dioxides of actinides HSE06 missed the measured gap by 0.3 eV on average."}, "notes": ["Whether the gap is direct is left open, since the calculated cell is nearly 4 copies of a smaller one, whose bands it folds together.", "Spin–orbit coupling, which is left out, may narrow this gap.", "In our tests on 202 insulators with thallium, it took 0.15 eV off the gap in the median, and up to 1.0.", "HSE06 with spin–orbit coupling isn't set up here for magnets.", "The remaining notes are on the crystal's structure and ground state.", "r²SCAN leaves the 4f electron of trivalent Ce at the Fermi level, which can make an insulator a metal. A partly filled 4f shell has several states in r²SCAN, and a calculation can end in one that is up to 0.1 eV per atom above the lowest.", "A partly filled 5f shell has several states in r²SCAN, and a calculation can end in one that is up to 0.1 eV per atom above the lowest, with another gap and another ranking of the magnetic orders.", "r²SCAN puts the filled 5f levels of plutonium too high and the empty ones too low, so the real gap may be much wider than r²SCAN's.", "The ground state's two gaps alone don't show whether spin–orbit coupling has inverted the bands.", "r²SCAN+rVV10 can choose the wrong magnetic order, or give one to a crystal that really has none."], "caution": "Some of these results are doubtful; see the notes after them.", "structure": {"cell": {"a": 8.64, "c": 22.804}, "sites": [["Tl", "3a", 0, 0, 0], ["Tl", "9e", 0.5, 0, 0], ["Ce", "9d", 0.5, 0, 0.5], ["Pu", "3b", 0, 0, 0.5], ["Se", "6c", 0, 0, 0.2379], ["Se", "18h", 0.1649, 0.8351, 0.5703]], "relaxed_in": "r²SCAN+rVV10", "starting_structure": "a calculated one from the Alexandria database"}, "values": {"band_gap_eV": 1.95, "gap_type": null, "least_direct_gap_eV": null, "band_gap_with_spin_orbit_eV": null}, "ground_state": {"method": "r²SCAN+rVV10", "program": "dft", "energy_above_hull_meV_per_atom": 7, "band_gap_eV": 0.2, "band_gap_with_spin_orbit_eV": 0.14, "magnetic_order": "ferromagnetic", "kind_of_order_is_decided_in_this_method": false}, "notes_on_the_results": {"notes": ["HSE06's state is the lower of two that were found with the d or f orbitals filled differently, by 51 meV per atom.", "The remaining notes are on the crystal's structure and ground state.", "The ground state's moments on plutonium are the spins alone, without the orbital moments that spin–orbit coupling brings. The real moments on plutonium, and their order, may be quite different, or they may vanish.", "The magnetic order is undecided, since the lowest states are too close to rank with confidence.", "The magnetic order is in doubt, since the runs that ranked the orders may have filled the orbitals differently."]}, "run_times": {"this_property": ["HSE06 single point with band energies, 2 runs (16 atoms, 16 k-points, bands at 3 k-points, spin-polarised): 9.1 to 14 min each on 16 vCPUs (Intel Xeon).", "PBEsol+U single point, with its SCF unconverged (16 atoms, 9 k-points, spin-polarised): 7.2 min on 4 vCPUs (Intel Xeon).", "PBEsol+U single point, 5 runs (16 atoms, 9 k-points, spin-polarised): 48 s to 9.5 min each on 4 vCPUs (Intel Xeon), summing to 19 min.", "PBEsol+U search for the lowest filling of the orbitals (16 atoms, 9 k-points, spin-polarised, light settings): 6.5 min on 16 vCPUs (Intel Xeon).", "Together these used 9.7 vCPU-hours."]}}